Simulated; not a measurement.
{"title": "The residual resistivity of ZrN (rock salt) with Cl on sites of N, 12.0 for each 100 of all its sites, which is 24% of its N sites", "composition, at.%": {"Zr": 50.0, "N": 38.0, "Cl": 12.0}, "the perfect crystal": "ZrN (rock salt), Fm-3m (225)", "series": ["The residual resistivity of ZrN (rock salt) with Cl on sites of N", "The residual resistivity of ZrN (rock salt) with defects, about 12 for each 100 of all the crystal's sites", "The residual resistivity of nitrides with Cl on sites of N, about 12 for each 100 of all the crystal's sites"], "method": "The Kubo–Greenwood formula, summed by our own script on the levels and velocities of plane-wave PAW DFT in VASP 6.6.1, in r²SCAN, PBEsol and LDA, all on structures that PBEsol relaxed at 520 eV on 2×2×2 k-points. Each method has one self-consistent run on each cell, on 8 other inequivalent k-points, at 400 eV, with a Gaussian smearing of 0.1 eV and the PBE PAW datasets N, Cl and Zr_sv. The runs have no spin, and no moments were tried. A periodic cell conducts perfectly by itself, so each one's conductivity, as a mean over directions, was summed with an added scattering rate η of 0.1 to 0.5 eV (a Lorentzian's half width), and fitted to 1/(ρ + aη) + cη. The result is the cells' mean ρ, and the extrapolation is our own. The atoms are at rest, so it leaves out phonons, as well as grain boundaries, surfaces, spin–orbit coupling and localisation beyond the cell.", "structures found by": "Three supercells of different shapes each had 104 Zr and 104 N sites. In each, 25 random N atoms were replaced by Cl. Each cell was shaken and relaxed on the learned potential PET-MAD, and PBEsol then relaxed its atoms and its cell. The disorder is frozen in, and wasn't annealed. We didn't calculate whether the crystal would hold so much, or would hold it in this form, so a real film may instead have other defects, clusters or a second phase.", "our tests": "We compared about 680 of our results with about 3 defects for each 100 sites, in PBEsol, with the dilute limit by another method and program, which they needn't match exactly. In hosts with ample carriers, about 530 defects with no spin gave a median of 0.99 times that limit, with four fifths between 0.78 and 1.22 times, and all between 0.3 and 2.5. Another 70 weak scatterers, whose limit is under 5 µΩ·cm, gave 0.8 to 2.3 times, and 34 that were run with spin 0.2 to 1.9. In semimetals and other hosts with few carriers, 46 gave 0.1 to 3.3 times. That leaves out the cases that we call unresolved and ten whose guests lay in another place, and no larger amount was compared. The functionals share these errors, so their spread is no bound on them.", "lab check": "This method narrowly passed its lab check on crystals. r²SCAN (or PBEsol, for three with moments) was off by a factor of 1.32 on average, where our limit for passing is 1.35, against the measured residual resistivities of 21 crystals with 2 to 26% of vacancies or solutes. It gave 0.6 to 1.3 times the measured value, but 3.5 times for one nitride whose perfect crystal is unstable. It put in the right order all ten pairs that differ only in amount, and whose measured values differ by over 20%. None had interstitials or exchanged atoms, and none was of NiAl, TiN, Ru, Mo, Rh or Ir.", "results": {"r²SCAN": {"the residual resistivity, in µΩ·cm": 83.4, "the same from each cell alone, µΩ·cm": [76.5, 85.3, 88.5], "the same from η of 0.2 to 0.6 eV, µΩ·cm": 85.7, "the same for the perfect crystal, which should give zero, µΩ·cm": 0.1, "states at the Fermi level, per eV and atom": 0.37, "the perfect crystal's states there": 0.31}, "PBEsol": {"the residual resistivity, in µΩ·cm": 77.0, "the same from each cell alone, µΩ·cm": [71.1, 79.2, 80.6], "the same from η of 0.2 to 0.6 eV, µΩ·cm": 79.3, "the same for the perfect crystal, which should give zero, µΩ·cm": 0.1, "states at the Fermi level, per eV and atom": 0.39, "the perfect crystal's states there": 0.32}, "LDA": {"the residual resistivity, in µΩ·cm": 76.7, "the same from each cell alone, µΩ·cm": [70.9, 78.9, 80.3], "the same from η of 0.2 to 0.6 eV, µΩ·cm": 79.0, "the same for the perfect crystal, which should give zero, µΩ·cm": 0.1, "states at the Fermi level, per eV and atom": 0.4, "the perfect crystal's states there": 0.32}}, "the methods' range, as % of their mean": 8, "the resistivity over the number of defects for each 100 of all the sites, µΩ·cm": {"r²SCAN": 6.9, "PBEsol": 6.4, "LDA": 6.4}, "each element's rough share of the states at the Fermi level within the atoms' spheres, in r²SCAN, %": {"Zr": 87, "N": 11, "Cl": 2}, "the relaxed cells, in PBEsol": {"density, g/cm³": 6.94, "the perfect crystal's density, g/cm³": 7.4, "swelling over the perfect crystal with as many sites, % by volume (unsure by 0.5 points or more)": 11.8, "the largest principal strain of any cell against the perfect crystal, at equal volumes, % (unsure by up to 2 points)": 1.3, "rms move of the atoms from their sites, Å": 0.24, "shortest and typical distance from an atom of the first element to the nearest of the second, Å": {"Cl–Cl": [2.86, 3.06], "Cl–N": [3.02, 3.19], "Cl–Zr": [2.38, 2.5], "N–N": [3.04, 3.21], "N–Zr": [2.07, 2.18], "Zr–Zr": [2.75, 3.0]}}, "the first cell": {"vectors, Å": [[7.18, -9.411, 7.118], [-11.804, -7.043, -0.141], [4.637, -7.138, -11.821]], "atoms, Å": [["N", -2.38, -18.81, -5.19], ["N", -2.33, -9.43, -9.59], ["N", 7.15, -16.55, -2.38], ["N", 2.43, -11.86, -7.1], ["N", 4.68, -9.54, -7.08], ["N", -4.73, -14.17, -7.09], ["N", 2.31, -14.25, -4.73], ["N", 4.68, -11.92, -4.85], ["N", -4.78, -16.49, -4.87], ["N", 2.6, -16.56, -2.37], ["N", 4.72, -14.2, -2.46], ["N", -4.6, -9.48, -7.13], ["N", 4.83, -16.64, -0.06], ["N", 7.14, -14.21, -0.18], ["N", -2.34, -11.74, -7.22], ["N", -0.01, -9.49, -7.18], ["N", 2.37, -7.23, -6.92], ["N", -7.09, -11.84, -7.32], ["N", -2.33, -14.21, -4.72], ["N", -0.04, -11.77, -4.78], ["N", -4.75, -11.77, -4.83], ["N", 2.22, -11.79, -2.51], ["N", 4.74, -9.57, -2.34], ["N", -4.82, -14.09, -2.46], ["N", 0.08, -16.5, 0.11], ["N", 2.41, -14.18, -0.05], ["N", -4.69, -16.34, -0.04], ["N", -4.79, -7.17, -4.8], ["N", -2.32, -16.41, 2.31], ["N", -0.11, -7.2, -4.78], ["N", 2.39, -4.69, -4.69], ["N", -7.12, -9.37, -4.75], ["N", -2.35, -11.63, -2.45], ["N", 2.37, -7.14, -2.32], ["N", -2.35, -14.07, -0.07], ["N", -0.1, -11.78, -0.03], ["N", 2.43, -9.48, 0.16], ["N", 4.74, -7.04, 0.12], ["N", -4.72, -11.85, -0.1], ["N", -0.01, -14.12, 2.31], ["N", 4.78, -9.21, 2.41], ["N", -4.68, -14.08, 2.24], ["N", -7.17, -6.99, -2.61], ["N", 2.27, -14.08, 4.46], ["N", 4.83, -11.7, 5.01], ["N", -4.66, -16.26, 4.6], ["N", -4.82, -9.45, -2.54], ["N", -2.43, -7.1, -2.34], ["N", -9.45, -9.36, -2.48], ["N", -2.38, -9.39, 0.07], ["N", 0.12, -7.14, 0.03], ["N", 2.39, -4.83, -0.01], ["N", -7.19, -9.42, -0.27], ["N", -2.35, -11.75, 2.28], ["N", 0.11, -9.42, 2.39], ["N", 2.42, -7.04, 2.36], ["N", -7.06, -11.81, 2.19], ["N", -2.31, -14.08, 4.62], ["N", 0.01, -11.76, 4.63], ["N", 2.38, -9.31, 4.7], ["N", 4.77, -6.98, 4.59], ["N", -4.67, -11.75, 4.47], ["N", -7.2, -4.66, -0.19], ["N", -0.02, -21.2, -4.86], ["N", -2.36, -4.83, 0.05], ["N", 0.07, -2.39, 0.1], ["N", -2.07, -7.09, 2.38], ["N", 0.12, -4.77, 2.38], ["N", -4.89, -16.58, -9.67], ["N", 2.51, -16.54, -7.11], ["N", 4.74, -14.2, -7.13], ["N", 7.05, -11.87, -7.21], ["N", 2.31, -18.82, -4.84], ["N", 4.68, -16.53, -4.81], ["N", 7.03, -14.11, -4.81], ["N", 2.36, -9.59, -9.48], ["N", 4.65, -7.27, -9.47], ["N", -4.78, -11.89, -9.61], ["N", 0.03, -14.17, -7.0], ["Cl", 9.52, -14.2, -2.43], ["Cl", -0.09, -19.01, -2.58], ["Cl", -0.04, -16.55, -4.55], ["Cl", 6.83, -11.86, -2.35], ["Cl", -2.11, -16.42, -2.42], ["Cl", -2.07, -18.84, -0.51], ["Cl", 2.46, -9.39, -4.61], ["Cl", 4.65, -7.11, -4.63], ["Cl", -0.07, -14.33, -2.45], ["Cl", 4.74, -11.84, 0.09], ["Cl", 4.76, -13.84, 2.3], ["Cl", 7.16, -11.85, 2.5], ["Cl", -2.39, -9.43, -4.67], ["Cl", -0.02, -9.38, -2.49], ["Cl", -7.11, -11.84, -2.62], ["Cl", 2.45, -11.82, 2.2], ["Cl", -0.28, -4.44, -2.59], ["Cl", 7.16, -18.83, -4.64], ["Cl", 9.27, -16.63, -4.56], ["Cl", -4.6, -7.15, 0.24], ["Cl", -9.41, -7.07, -0.02], ["Cl", -4.85, -9.36, 2.22], ["Cl", -2.26, -16.4, -7.46], ["Cl", -2.25, -14.21, -9.57], ["Cl", -0.09, -11.8, -9.65], ["Zr", 7.02, -14.18, -7.13], ["Zr", 2.33, -21.0, -4.89], ["Zr", 4.55, -18.91, -4.88], ["Zr", 6.8, -16.3, -4.9], ["Zr", 9.4, -14.02, -5.05], ["Zr", 0.45, -14.18, -9.04], ["Zr", 2.55, -11.9, -9.41], ["Zr", 4.73, -9.52, -9.46], ["Zr", -2.42, -19.0, -7.37], ["Zr", 0.34, -16.55, -7.11], ["Zr", 2.47, -14.19, -7.05], ["Zr", 4.71, -11.86, -7.1], ["Zr", -0.03, -19.05, -5.21], ["Zr", 2.56, -16.55, -4.78], ["Zr", 4.71, -14.17, -4.8], ["Zr", 7.05, -11.86, -5.01], ["Zr", -6.87, -12.13, -9.52], ["Zr", 2.55, -18.88, -2.44], ["Zr", 4.76, -16.59, -2.43], ["Zr", 6.91, -14.43, -2.41], ["Zr", -4.92, -14.26, -9.27], ["Zr", -2.69, -11.61, -9.66], ["Zr", 0.04, -9.25, -9.25], ["Zr", 2.37, -7.36, -9.16], ["Zr", -4.91, -16.56, -7.26], ["Zr", -2.39, -13.88, -6.94], ["Zr", 0.07, -11.81, -7.01], ["Zr", 2.38, -9.55, -7.24], ["Zr", 4.7, -7.19, -7.22], ["Zr", -2.67, -16.51, -4.96], ["Zr", -0.06, -13.93, -4.95], ["Zr", 2.31, -12.03, -4.79], ["Zr", 4.97, -9.74, -4.78], ["Zr", -2.62, -18.78, -3.04], ["Zr", 0.53, -16.66, -1.96], ["Zr", 2.53, -14.2, -2.37], ["Zr", 4.38, -11.84, -2.67], ["Zr", 0.38, -18.84, 0.09], ["Zr", 2.54, -16.56, 0.03], ["Zr", 4.74, -14.46, -0.22], ["Zr", 7.33, -11.59, 0.07], ["Zr", -4.72, -11.79, -7.19], ["Zr", -2.41, -9.5, -7.36], ["Zr", -0.04, -7.15, -7.13], ["Zr", 2.36, -5.0, -6.93], ["Zr", -4.55, -14.1, -4.85], ["Zr", -2.39, -11.96, -4.81], ["Zr", 0.05, -9.54, -5.09], ["Zr", 2.05, -6.88, -4.63], ["Zr", -4.84, -16.35, -2.36], ["Zr", -2.59, -13.88, -2.43], ["Zr", -0.03, -11.87, -2.39], ["Zr", 2.58, -9.43, -2.01], ["Zr", 4.71, -7.34, -2.05], ["Zr", -2.37, -16.28, 0.17], ["Zr", 0.02, -14.11, 0.1], ["Zr", 2.06, -11.88, -0.3], ["Zr", 4.78, -9.23, 0.09], ["Zr", -9.3, -9.44, -4.71], ["Zr", 0.03, -16.49, 2.28], ["Zr", 2.2, -14.4, 2.24], ["Zr", 4.79, -11.34, 2.91], ["Zr", -7.1, -11.57, -5.18], ["Zr", -4.96, -9.45, -4.8], ["Zr", -2.36, -6.95, -4.75], ["Zr", 0.12, -4.96, -5.11], ["Zr", -4.53, -11.76, -2.46], ["Zr", -2.63, -9.35, -2.07], ["Zr", -0.03, -6.9, -2.32], ["Zr", 2.17, -4.81, -2.35], ["Zr", -4.68, -14.08, -0.11], ["Zr", -2.34, -11.76, -0.04], ["Zr", 0.08, -9.47, 0.19], ["Zr", 2.34, -7.06, -0.01], ["Zr", -4.7, -16.27, 2.26], ["Zr", -2.31, -14.06, 2.28], ["Zr", -0.16, -11.75, 2.33], ["Zr", 2.44, -9.22, 2.4], ["Zr", 4.75, -7.03, 2.36], ["Zr", -2.33, -16.4, 4.43], ["Zr", 0.01, -14.08, 4.6], ["Zr", 2.4, -11.68, 4.71], ["Zr", 4.78, -9.25, 4.71], ["Zr", -7.14, -9.18, -2.44], ["Zr", -4.78, -7.08, -2.58], ["Zr", -2.73, -4.85, -2.21], ["Zr", 0.06, -1.96, -2.07], ["Zr", -7.07, -11.81, 0.01], ["Zr", -4.86, -9.68, -0.32], ["Zr", -2.04, -7.04, -0.02], ["Zr", 0.07, -4.8, 0.09], ["Zr", -4.63, -11.9, 2.26], ["Zr", -2.14, -9.4, 2.31], ["Zr", 0.09, -7.08, 2.38], ["Zr", 2.38, -4.76, 2.36], ["Zr", -4.6, -14.09, 4.57], ["Zr", -2.3, -11.74, 4.61], ["Zr", 0.06, -9.43, 4.65], ["Zr", -9.51, -9.72, -0.23], ["Zr", -6.99, -6.97, -0.43], ["Zr", -4.93, -4.73, -0.43], ["Zr", -2.08, -2.68, 0.02], ["Zr", -0.06, -23.47, -4.88], ["Zr", -7.4, -9.64, 1.86]]}, "run_times": ["relaxations with the learned potential PET-MAD, and not DFT, 4 runs (208 atoms): 28 to 44 s each on 4 vCPUs (AMD EPYC).", "PBEsol relaxation, in VASP, 5 runs (208 atoms): 1,610 to 10,231 s each on 32 vCPUs (AMD EPYC, Intel Xeon).", "r²SCAN single point with optical matrix elements, in VASP, 6 runs (208 atoms): 1,809 to 5,184 s each on 32 vCPUs (AMD EPYC, Intel Xeon).", "PBEsol single point with optical matrix elements, in VASP, 6 runs (208 atoms): 1,784 to 3,079 s each on 32 vCPUs (AMD EPYC, Intel Xeon).", "LDA single point with optical matrix elements, in VASP, 6 runs (208 atoms): 1,789 to 3,233 s each on 32 vCPUs (AMD EPYC, Intel Xeon)."]}